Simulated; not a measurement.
{"formula": "HfVO4", "space_group": "I4_1md", "property": "band gap and magnetic moments under pressure", "method": {"name": "r²SCAN+U (U = 1 eV on V), from cells of slightly less and more volume with the shape and atoms relaxed, at 0 K", "program": "dft", "known_error": "In our tests of r²SCAN on nine mostly stiff crystals without moments, the gap's dE/d ln V was on average 1.0 eV from the measured one and its dE/dP 7 meV per GPa, though a soft crystal's error per GPa can be many times that, and those tests say nothing of a magnet's slopes."}, "notes": ["The slopes leave out spin–orbit coupling, which can change them.", "The remaining notes are on the crystal's structure and ground state.", "r²SCAN+U can choose the wrong magnetic order, or give one to a crystal that really has none.", "A U can give moments to a compound with one d electron that really has none, as it does the metal SrVO₃, and VO₂, whose ions really pair."], "caution": "Some of these results are doubtful; see the notes after them.", "structure": {"cell": {"a": 6.593, "c": 6.208}, "sites": [["Hf", "4a", 0, 0, 0], ["V", "4a", 0, 0, 0.4952], ["O", "8b", 0, 0.1908, 0.2673], ["O", "8b", 0, 0.2122, 0.7525]], "relaxed_in": "r²SCAN+U (U = 1 eV on V)", "starting_structure": "a calculated one from the Alexandria database"}, "values": {"gap_slope_with_pressure_meV_per_GPa": null, "gap_slope_with_log_volume_eV": null, "least_direct_gap_slope_with_log_volume_eV": null, "log_moment_slope_with_log_volume": 0.89, "hydrostatic_bulk_modulus_GPa": 172}, "ground_state": {"method": "r²SCAN+U", "program": "dft", "energy_above_hull_meV_per_atom": 84, "band_gap_eV": 0.96, "band_gap_with_spin_orbit_eV": 0.96, "magnetic_order": "ferromagnetic"}, "notes_on_the_results": {"notes": ["With 2% less and more volume (steps of 0.02 in ln V), and the shape and atoms relaxed, in the same magnetic order, the pressure changes by +4.30 and −2.57 GPa, which is a bulk modulus of 172 GPa. Each 1% of volume changes a by 0.28% and c by 0.44%.", "The r²SCAN+U gap changes by −143 meV when squeezed and by +273 meV when stretched. Those make no single slope. The squeezed side alone gives a dE/d ln V of 7.15 eV and the stretched side 13.64, and neither counts as a result.", "The least direct gap changes by −143 meV when squeezed and by +311 meV when stretched. Those make no single slope. The squeezed side alone gives a dE/d ln V of 7.15 eV and the stretched side 15.56, and neither counts as a result.", "The integral of the spin density's size, which is 0.21 μB per atom, changes by −1.42% when squeezed and by +2.13% when stretched, so d ln m/d ln V is 0.89. The net moment doesn't change.", "The remaining notes are on the crystal's structure and ground state.", "Another structure of this formula, one from Alexandria in space group C2/m, lies 36 meV per atom below the crystal."]}, "run_times": {"this_property": ["r²SCAN+U relaxation in a fixed cell, 7 runs (12 atoms, 256 k-points, spin-polarised): from 11 s (1 step) to 63 s (6 steps) on 16 vCPUs, summing to 3.6 min.", "r²SCAN+U single point with band energies (12 atoms, 256 k-points, bands at 36 k-points, spin-polarised): 32 s on 4 vCPUs (AMD EPYC).", "r²SCAN+U single point with band energies, 2 runs (12 atoms, 256 k-points, bands at 38 k-points, spin-polarised): 13 to 15 s each on 16 vCPUs (AMD EPYC).", "Together these used 68 vCPU-minutes."]}}